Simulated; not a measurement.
{"formula": "La2ZnMnO6", "space_group": "C2/m", "property": "magnetic ordering temperature, exchange couplings and magnons", "method": {"name": "r²SCAN+U (U = 1.7 eV on Mn) fit to collinear orders' energies, with a classical Monte Carlo", "program": "The DFT code and UppASD 6.0.2", "known_error": "On oxides and fluorides with a U it was mostly too low, and came within a quarter of the measured ordering temperature for 7 of 9 in our first test but only 1 of 11 in a second, where it gave 0.1 to 2 times the measured one, and it was far too high for a ferromagnetic iodide."}, "notes": ["These values belong to the calculated collinear order, which may well not be the real one, and another order would have others.", "The couplings are from the energies of collinear orders, with the relaxed crystal held. 18 runs were made, in cells of up to 40 atoms. The k-meshes have 18 to 48 points.", "The model leaves out anisotropy, which can hold a collinear order against a small gain.", "The Curie–Weiss temperature is much rougher than an ordering temperature, and can have the wrong sign where couplings compete.", "A coupling's neighbours are the number of such pairs that an atom of its first site has, on average.", "With the same couplings, quantum spins S would have mean-field and Curie–Weiss temperatures (S + 1)/S times as large as these classical ones.", "With a U the couplings and magnons may still be too strong. Classical spins order too low, which can hide that in the temperature.", "The remaining notes are on the crystal's structure and ground state.", "In our tests on oxides, the gap in r²SCAN with a U missed measured ones by 0.5 eV on average, and was about as often too wide as too narrow.", "r²SCAN+U can choose the wrong magnetic order, or give one to a crystal that really has none."], "caution": "Some of these results are doubtful; see the notes after them.", "values": {"neel_temperature_K": null, "mean_field_temperature_K": null, "curie_weiss_temperature_K": -13, "model_keeps_the_order": false, "magnon_bandwidth_meV": null, "mean_spins_with_what_they_induce_μB": {"Mn": 3.0}, "chief_couplings": [{"pair": "Mn–Mn", "distance_Å": 5.48, "neighbours": 2, "spins": "opposed", "J_meV": -1.05}, {"pair": "Mn–Mn", "distance_Å": 5.48, "neighbours": 4, "spins": "half opposed", "J_meV": 0.22}, {"pair": "Mn–Mn", "distance_Å": 5.52, "neighbours": 4, "spins": "half opposed", "J_meV": -0.2}, {"pair": "Mn–Mn", "distance_Å": 5.56, "neighbours": 2, "spins": "parallel", "J_meV": -0.26}, {"pair": "Mn–Mn", "distance_Å": 7.76, "neighbours": 2, "spins": "opposed", "J_meV": -0.1}, {"pair": "Mn–Mn", "distance_Å": 7.8, "neighbours": 4, "spins": "opposed", "J_meV": -0.13}]}, "structure": {"cell": {"a": 9.515, "b": 5.475, "c": 5.561, "beta": 125.34}, "sites": [["La", "4i", 0.2497, 0, 0.7436], ["Zn", "2a", 0, 0, 0], ["Mn", "2d", 0, 0.5, 0.5], ["O", "4i", 0.2608, 0, 0.185], ["O", "8j", 0.0417, 0.2579, 0.3035]], "relaxed_in": "r²SCAN+U (U = 1.7 eV on Mn)", "starting_structure": "a calculated one from the Alexandria database"}, "ground_state": {"method": "r²SCAN+U", "program": "dft", "energy_above_hull_meV_per_atom": 0, "magnetic_order": "antiferromagnetic"}, "notes_on_the_results": {"notes": ["They are fitted to E = −Σ J e·e over pairs of unit vectors, so a positive J favours parallel spins. There are 6 couplings, out to 7.8 Å, which take in those of longer bonds. The fit misses the energies by 0.00 meV per spin, where those energies span 2.9 meV per spin.", "All of one atom's couplings add up to: Mn +2.30 meV. In such a sum each counts as positive where it favours this order. In the model, parallel spins lie 2.8 meV per spin above this order, with the structure held.", "Cooled in UppASD, the model ends in a spiral or canted state, 0.09 meV per spin below this order. That gain is 7.3% of the cooled state's energy. In that state the Mn–Mn pairs at 5.48 Å that are opposed in this order have a mean cosine of −0.24, and the Mn–Mn pairs at 5.56 Å that are parallel in this order have a mean cosine of −1.00.", "In a classical Monte Carlo (UppASD) the cooled state orders at 4.0 K, against 9.5 K in mean field. Since that state isn't the collinear order that was calculated, neither of its temperatures is given as a value."]}, "run_times": {"this_property": ["r²SCAN+U single point, 12 runs (spin-polarised): from 8 s (20 atoms, 36 k-points) to 18 s (40 atoms, 24 k-points) on 16 vCPUs, summing to 2.7 min.", "r²SCAN+U single point, 6 runs (20 atoms, spin-polarised): from 16 s to 31 s (both of those: 36 k-points) on 4 vCPUs (AMD EPYC), summing to 2.1 min.", "UppASD, classical Heisenberg Monte Carlo temperature scan with the model's ground state (2 spins and 18 couplings per cell, supercells of some thousands of spins): 26 s on 16 vCPUs (AMD EPYC).", "Together these used 58 vCPU-minutes."]}}